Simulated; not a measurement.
{"formula": "La2Pd2AsPO2", "space_group": "P4mm", "property": "relaxed structure and formation energy", "method": {"name": "r²SCAN", "program": "dft", "known_error": "On compounds other than oxides and halides in our tests, it missed measured formation enthalpies by 0.06 eV per atom and volumes by 1.6% on average. Its competing phases and elements may have used one too. Put on one zero, their energies agreed within 0.13 meV per atom in nine of ten, but about one magnetic run in fifty ended in another state."}, "notes": ["A learned potential took the relaxation's first steps, and DFT finished it. No distortion of lower symmetry was looked for, except any that an order of spins or orbitals brings, so the crystal may be unstable against one.", "The hull is built from a list of measured and predicted phases of these elements, in the same method. Most of those were relaxed by a learned potential and then loosely by DFT, which in a few left the potential's cell as it was.", "In our tests the cohesive energies of 22 transition metals missed by 0.4 eV per atom on average, and a compound carries its elements' errors in proportion.", "The states at the Fermi level are averaged over about 0.1 eV.", "A label such as La1 counts that element's sites, in the structure's order.", "Our list of phases has no other structure of this formula, so none was compared."], "values": {"formation_energy_eV_per_atom": -2.083, "energy_above_hull_meV_per_atom": 8, "cohesive_energy_eV_per_atom": 5.58, "band_gap_eV": 0.0, "states_at_fermi_level_per_eV_per_atom": 0.36, "unenhanced_sommerfeld_coefficient_mJ_per_K2_per_mol_of_atoms": 0.84, "density_g_per_cm3": 7.12, "volume_Å3_per_atom": 18.33, "magnetic_order": "none", "dimensions_of_bonding": 3, "is_polar": true, "nearest_neighbours_Å": {"Pd–P": 2.38, "La–O": 2.4, "Pd–As": 2.5}, "neighbours": {"La1": "4 O at 2.40 Å and 4 P at 3.46 Å", "La2": "4 O at 2.40 Å and 4 As at 3.43 Å", "Pd": "2 P at 2.38 Å, 2 As at 2.50 Å and 4 Pd at 2.97 Å [PdP₂As₂ tetrahedron, angles 105 to 123°]", "As": "4 Pd at 2.50 Å and 4 La at 3.43 Å", "P": "4 Pd at 2.38 Å and 4 La at 3.46 Å", "O": "4 La at 2.40 Å"}, "shortest_distances_of_other_pairs_Å": {"La–Pd": 3.59, "La–La": 3.77}, "lowest_mixture_of_other_formulas": [{"formula": "LaPdAsO", "space_group": "P4/nmm", "share_of_atoms": 0.433, "formation_energy_eV_per_atom": -2.064, "structure_is_from": "Alexandria"}, {"formula": "La2Pd4P3", "space_group": "I-4m2", "share_of_atoms": 0.319, "formation_energy_eV_per_atom": -1.188, "structure_is_by_analogy": true}, {"formula": "La3O3(PO4)", "space_group": "C2/m", "share_of_atoms": 0.164, "formation_energy_eV_per_atom": -3.499, "structure_is_from": "the Materials Project"}, {"formula": "La4As3O4", "space_group": "Amm2", "share_of_atoms": 0.062, "formation_energy_eV_per_atom": -2.764, "structure_is_by_analogy": true}, {"formula": "LaPO4", "space_group": "P2_1/c", "share_of_atoms": 0.022, "formation_energy_eV_per_atom": -3.298, "structure_is_from": "the Materials Project"}], "energy_above_that_mixture_meV_per_atom": 8}, "structure": {"cell": {"a": 4.196, "c": 8.33}, "sites": [["La", "1a", 0, 0, 0], ["La", "1b", 0.5, 0.5, 0.2798], ["Pd", "2c", 0.5, 0, 0.6496], ["As", "1a", 0, 0, 0.4854], ["P", "1b", 0.5, 0.5, 0.7855], ["O", "2c", 0.5, 0, 0.14]], "relaxed_in": "r²SCAN", "before_relaxation": {"source": "a calculated one from the Open Quantum Materials Database", "space_group": "P4mm", "cell": {"a": 4.201, "c": 8.277}, "sites": [["La", "1a", 0, 0, 0], ["La", "1b", 0.5, 0.5, 0.2803], ["Pd", "2c", 0.5, 0, 0.6493], ["As", "1a", 0, 0, 0.481], ["P", "1b", 0.5, 0.5, 0.7893], ["O", "2c", 0.5, 0, 0.1399]]}}, "notes_on_the_results": {"notes": ["Through its 4 P and 4 O, La1 shares faces with 4 La, edges with 4 La and 4 Pd, and corners with 4 La and 8 Pd. Through its 4 As and 4 O, La2 shares faces with 4 La, edges with 4 La and 4 Pd, and corners with 4 La and 8 Pd. Through its 2 As and 2 P, Pd shares edges with 4 La and 4 Pd, and corners with 8 La and 4 Pd (Pd–As/P–Pd 114 to 123°).", "The formation energy is relative to double hcp La, fcc Pd (ferromagnetic in r²SCAN, unlike the real metal; the moments lower that metal by about 10 meV per Pd atom), black As (not its usual form), black P (measured enthalpies usually start from red P or else from white P, which lies higher) and O₂ molecules.", "No lower state came from starting with parallel or opposed spins."]}, "run_times": {"relaxation_and_ground_state": ["The learned potential PET-MAD, first guess at the structure, which DFT may not use (8 atoms): 11 s on 4 vCPUs (AMD EPYC).", "r²SCAN single point, 10 runs: from 11 s (8 atoms, 216 k-points, light settings) to 32 s (16 atoms, 144 k-points, spin-polarised, light settings) on 4 vCPUs (AMD EPYC), summing to 2.9 min.", "r²SCAN single point, 2 runs (16 atoms, spin-polarised, light settings): 16 s (147 k-points) and 16 s (108 k-points) on 16 vCPUs (AMD EPYC).", "r²SCAN relaxation (8 atoms, 294 k-points, 6 steps): 24 s on 4 vCPUs (AMD EPYC).", "r²SCAN single point with band energies (8 atoms, 294 k-points, bands at 160 k-points): 28 s on 4 vCPUs (AMD EPYC).", "Together these used 24 vCPU-minutes."]}}